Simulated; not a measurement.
{"material": "amorphous B₀.₇Sc₀.₃O₁.₅ on 4H-SiC", "family": "amorphous insulators on GaN and silicon carbide", "design": {"channel": "4H-SiC", "host": "B", "guest": "Sc", "share": 0.3, "nitrogen": 0}, "what": "band alignment of amorphous B₀.₇Sc₀.₃O₁.₅ on 4H-SiC(0001)", "method": "The line-up is the mean of 10 stacks in r²SCAN, and the insulator's edges are the median of 6 vibrating cells in dielectric-dependent PBE0. All were quenched with the learned potential PET-MAD. The channel's edges are HSE06's, with spin–orbit coupling. The code is our DFT code, but for the channel's lattice and spin–orbit shift and the permittivity, which are VASP's. The interfaces are abrupt, with no interlayer. A stack has a gap if r²SCAN gives it over 0.3 eV at its one k-point. The others are averaged in, and the barriers are unsound if they are the majority. The optical permittivity is from r²SCAN in VASP.", "check_against_measurements": {"summary": "Barriers for holes were compared with 18 photoemission values from three groups, mostly of simple oxides on GaN. A change of insulator within one group's values was 0.63 eV off, against 1.03 eV for predicting no change, but among the metal oxides alone it was hardly better than predicting no change. Barriers for electrons failed the same check (1.6 eV off, no better than no change), and oxynitrides, the interface's own dipole and the other properties are unchecked.", "properties": {"barrier for holes": {"bar": "missed, with an error in a change of 0.63 eV, where 0.5 was allowed and predicting no change gives 1.03", "least_change_taken_as_resolved": "0.65 eV"}}, "failed": {"barrier for electrons": "an error in a change of 1.63 eV, against a bar of 0.50 and 1.60 for predicting no change"}}, "known_limit": "Against 12 measured cases on GaN and SiC, ten of this method's conduction edges were within about 0.8 eV, as often high as low. MgO's was about 3 eV too low, and that of an oxide of Al and Ti 1.5 eV too high. So a change in the barrier for electrons between insulators was no better than predicting none.", "caveats": ["By our own rule, a cell is partly crystallised if its cations' strongest Bragg peak is over half a perfect crystal's. Glassy ones have 0.15 to 0.4 of it, and some lie between.", "The hybrid's gaps of these glasses can miss those of real films by about 2 eV either way. Silica's is 9.9 eV against a measured 8.9 (Afanas'ev and Stesmans, 2000), and MgO's barriers on GaN are 2.3 eV for holes and 0.1 for electrons, against a measured 1.2 and 2.8 (Supardan and colleagues, 2019)."], "percent_of_stacks_with_a_gap": 100.0, "channel_gap_ev": 3.137, "values": {"electron_barrier_ev": 1.803, "hole_barrier_ev": 3.293, "insulator_gap_ev": 8.233, "density_g_cm3": 2.281, "optical_permittivity": 2.576}, "standard_errors_of_sampling": {"electron_barrier_ev": 0.112, "hole_barrier_ev": 0.135, "insulator_gap_ev": 0.125, "density_g_cm3": 0.024, "optical_permittivity": 0.023}, "partly_crystallised_but_counted_with_the_rest": {"stacks": "0 of 10", "cells_of_the_glass": "0 of 6"}, "definitions": "The barrier for holes is the channel's valence edge less the insulator's, and that for electrons is the insulator's conduction edge less the channel's. By our own rule, the glass's valence edge passes over one filled level for every 20 anions, which in oxides usually puts it 0.2 to 0.7 eV under the highest, and with nitrogen can put it further. Its conduction edge passes over up to as many empty levels that are spread over fewer than ten atoms.", "run_times": ["r²SCAN and HSE06 on the channel's crystal in our DFT code (8 atoms): 8 s on 16 vCPUs (Intel Xeon).", "melt, quench and vibrations of the glass with PET-MAD, 6 runs (125 atoms): 2,438 to 2,941 s each on 4 vCPUs (AMD EPYC).", "r²SCAN relaxation of the glass in our DFT code, 6 runs (125 atoms): 363 to 1,267 s each on 16 vCPUs (AMD EPYC, Intel Xeon).", "levels of the glass in our DFT code, once with HSE06 and twice with dielectric-dependent PBE0, 6 runs (125 atoms): 294 to 540 s each on 16 vCPUs (AMD EPYC).", "melt and quench of the insulator on the channel with PET-MAD, 10 runs (295 atoms): 1,328 to 2,166 s each on 16 vCPUs (AMD EPYC).", "r²SCAN relaxation of the stack in our DFT code, 10 runs (391 atoms): 199 to 843 s each on 16 vCPUs (Intel Xeon)."]}